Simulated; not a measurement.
{"property": "energy of a planar fault", "host": "Pt3Ti", "host_structure": "L1₂", "fault": "complex stacking fault on (1 1 1), with a shift of 1/6[1 1 -2]", "series": ["The complex stacking fault on (1 1 1), with a shift of 1/6[1 1 -2] in L1₂ crystals", "Planar faults in L1₂ Pt3Ti"], "definition": "The energy is the excess over the perfect crystal, for each unit of the fault's area.", "method": "r²SCAN, with plane waves and PAW, in a periodic cell with no vacuum. The learned potential PET-MAD relaxed 4 shaken starts, and 4 in cells doubled in the plane. r²SCAN relaxed the ideal structure and the potential's lowest, with the atoms and the cell's third vector free. No atom was added or removed. ", "known_errors": "This method missed its check against measurements. On 15 faults in eight ordered metals the median error was 41% (57 mJ/m²), 13 were too high, seven of them twofold or more, and only 52 of 75 pairs were in the right order. Cells half as long again moved 14 faults' energies by 1.2 mJ/m² (0.5%) on average, and at most by 9 (2.5%). A search with about three times the starts changed none of 19 boundaries drawn at random. A metal's expansion is an estimate, corrected by the finer mesh's stress and a guessed stiffness, and can differ by 0.05 Å from its relaxed structure's.", "fault_energy_mJ_per_m2": null, "no_result": "It isn't stable in r²SCAN in this cell: it slid to another structure, or to the perfect crystal.", "starts_on_the_coarser_mesh_r2SCAN": [{"start": "the ideal structure", "atoms": 44, "energy_mJ_per_m2": -0.7, "sideways_move_from_the_ideal_ang": 1.6, "ended": "as another structure"}, {"start": "the potential's lowest", "atoms": 44, "energy_mJ_per_m2": -0.7, "sideways_move_from_the_ideal_ang": 1.6, "ended": "as another structure"}], "perfect_crystal_r2SCAN": {"space_group": "Pm-3m (221)", "unstrained_cell_to_which_the_indices_refer": {"a_ang": 3.921, "b_ang": 3.921, "c_ang": 3.921, "alpha": 90.0, "beta": 90.0, "gamma": 90.0}, "bulk_modulus_at_fixed_shape_and_sites_GPa": 258, "atoms": [{"element": "Pt", "neighbours_ang": "8 Pt at 2.773, 4 Ti at 2.773", "bader_charge_e": -0.57}, {"element": "Ti", "neighbours_ang": "12 Pt at 2.773", "bader_charge_e": 1.7}]}, "run_times": ["r²SCAN relaxation of the perfect crystal, in the DFT code (4 atoms): 29 s on 8 vCPUs (AMD EPYC).", "a search of a boundary's structures on the learned potential PET-MAD (44 atoms): 42 s on 16 vCPUs (AMD EPYC).", "r²SCAN relaxation of a fault, with single points of it and of the perfect crystal, in the DFT code (44 atoms): 2,823 s on 16 vCPUs (Intel Xeon)."]}